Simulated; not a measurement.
{"formula": "NdScSi", "space_group": "I4/mmm", "property": "electric field gradients and quadrupole couplings", "method": {"name": "r²SCAN", "program": "our DFT code", "known_error": "In our tests on 74 crystals, none a known magnet or with a U, 83 quadrupole couplings lay typically 10% from the measured ones, but small ones can be far off, and in four salts with nearly degenerate d orbitals Fe's Mössbauer splittings were mostly 1.6 to 3 times too large."}, "notes": ["The gradients are for atoms at rest. Vzz is the tensor's principal value of largest size. A coupling is the size of eQVzz/h, for the isotope's tabulated quadrupole moment Q (Stone, IAEA, INDC(NDS)-0833, 2021).", "The gradients are those of the magnetic state, whose order, uneven filling of the orbitals or slight distortion can give a site a gradient or an asymmetry that the structure's symmetry forbids. Where it makes a site's atoms differ, the largest is given. An NQR line leaves out the hyperfine field of that order, which would split it.", "In our tests on five metals of lanthanides with 4f in the core, each relaxed in both codes, our DFT code's and VASP's gradients at atoms other than the lanthanide and Pt differed by up to a quarter, and small ones and their asymmetries by more.", "Any hyperfine field from the 4f moments of Nd is left out.", "The remaining notes are on the crystal's structure and ground state.", "Nd is calculated as trivalent, with its 4f electrons held in the core, so their moment and levels are left out. Its PAW file is pslibrary's, regenerated with an added f projector that was set by agreement with VASP.", "r²SCAN can give a metal moments that are too large, or that the real one lacks, and can choose the wrong order."], "caution": "Some of these results are doubtful; see the notes after them.", "values": {"sites": {"Nd": {"Vzz_1e21_V_per_m2": null}, "Sc": {"Vzz_1e21_V_per_m2": 1.84, "asymmetry": 0.7, "Vzz_axis": "at right angles to c", "isotope": "45Sc", "quadrupole_coupling_size_MHz": 9.8, "highest_NQR_line_MHz": 1.99}, "Si": {"Vzz_1e21_V_per_m2": -0.31, "asymmetry": 0.0}}}, "structure": {"cell": {"a": 4.295, "c": 15.926}, "sites": [["Nd", "4e", 0, 0, 0.1775], ["Sc", "4c", 0, 0.5, 0], ["Si", "4e", 0, 0, 0.379]], "relaxed_in": "r²SCAN", "starting_structure": "a calculated one from the Materials Project"}, "ground_state": {"method": "r²SCAN", "program": "our DFT code", "energy_above_hull_meV_per_atom": 0, "magnetic_order_without_4f_moments": "ferromagnetic"}, "notes_on_the_results": {"notes": ["In 10²¹ V/m², Vzz comes out as −1.46 (asymmetry 0.00) at Nd. That isn't given as a value, since the 4f electrons are frozen as a round shell, which leaves out their own gradient.", "At Si, a coarser mesh of k-points may change the gradient by up to a quarter, or by 0.04 × 10²¹ V/m² where it is small."]}, "run_times": {"this_property": ["Our DFT code, r²SCAN single point with electric field gradients, 2 runs (6 atoms, spin-polarised): 13 s (1,600 k-points) and 28 s (2,700 k-points) on 16 vCPUs (AMD EPYC)."]}}